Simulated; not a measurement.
{"formula": "Cs2K2OBr2", "space_group": "I4/mmm", "property": "Bader charges", "method": {"name": "r²SCAN+rVV10, with Bader's analysis of the density", "program": "our DFT code", "known_error": "In our tests on over 100 crystals, our DFT code's and VASP's mean charges of an element differed by 0.01 e in the median, and by about 0.3 e at most, in perchlorates, where our DFT code's match a calculation with all the electrons."}, "notes": ["A Bader charge is not an oxidation state: in a salt it's usually smaller, and in an alloy it also counts how the atoms share the space.", "Our own script averages the atoms' charges, and gives any maximum of the density on a bond between two like atoms of a non-metal or metalloid to those atoms.", "The remaining notes are on the crystal's structure and ground state.", "The gap in r²SCAN+rVV10 is typically 20 to 30% too narrow, by our tests."], "structure": {"cell": {"a": 5.234, "c": 17.642}, "sites": [["Cs", "4e", 0, 0, 0.1557], ["K", "4c", 0, 0.5, 0], ["O", "2a", 0, 0, 0], ["Br", "4e", 0, 0, 0.3713]], "relaxed_in": "r²SCAN+rVV10", "starting_structure": "a calculated one, made by putting other elements into a structure from the Materials Project or the Crystallography Open Database and relaxing it with the learned potential PET-OMat"}, "values": {"mean_charges_e": {"Cs": 0.78, "K": 0.8, "O": -1.49, "Br": -0.84}, "mean_basin_volumes_Å3": {"Cs": 40.5, "K": 20.6, "O": 19.4, "Br": 45.8}}, "ground_state": {"method": "r²SCAN+rVV10", "program": "our DFT code", "energy_above_hull_meV_per_atom": 0, "magnetic_order": "none"}, "notes_on_the_results": {"notes": ["The basins leave out 3% of the cell, where the density is under 0.001 electrons per bohr³."]}, "run_times": {"this_property": ["Our DFT code, r²SCAN+rVV10 single point with Bader charges (7 atoms, 147 k-points): 17 s on 4 vCPUs (Intel Xeon)."]}}